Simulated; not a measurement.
{"reaction": "Ru(acac)2(CO)2 + H2 → RuH(acac)(CO)2 + Hacac", "what": "Exchange of acac in bis(acetylacetonato)dicarbonylruthenium with H2, in the gas", "ligands": {"acac": "acetylacetonato", "CO": "carbonyl"}, "about": "Each species is calculated as one uncharged molecule in vacuum, in its lowest form found, whatever its form in a real solid, liquid or vapour. Molecules are chosen to fill series, and some have never been made.", "series": ["Exchange of X in Ru(CO)2X2 with H2, in the gas"], "method": {"program": "The DFT code, in Gaussian basis sets, with all electrons and scalar relativity (X2C).", "structures": "Shapes, conformers and spins were searched with the learned potential OrbMol-v2. The lowest few of each spin were then relaxed in PBE0-D3(BJ), which also gave the harmonic vibrations. That used x2c-TZVPPall on C and H, and the energies' basis on other atoms.", "energies": "Single points on those structures, each with a search for lower electronic states, in x2c-TZVPPall (quadruple zeta from K on) with added diffuse functions, and with no counterpoise correction. Open shells are unrestricted, and so is a singlet where that lowers it. Each species has the spin that is lowest in ωB97M-V, which is the main method. ωB97M(2) is a double hybrid. Its second-order term can fail badly for a partly filled d shell, above all in the first row.", "CCSD(T)": "On restricted Hartree–Fock orbitals, in x2c-TZVPPall, plus MP2's change on going to x2c-QZVPPall with added diffuse functions. Hf to Hg instead have cc-pwCVTZ-PP and cc-pwCVQZ-PP, with core potentials. The valence is correlated, with any shells just under it, and the rest is frozen. It isn't extrapolated to a complete basis.", "thermal_terms": "An ideal gas at 1 bar, of rigid rotors with PBE0-D3(BJ)'s unscaled harmonic vibrations. The entropy of modes under about 100 cm⁻¹ is damped by Grimme's formula. Only one conformer counts, so entropies and free energies of floppy molecules are rough. All the methods share these terms, and the spin–orbit shift.", "charges_and_bond_orders": "Intrinsic charges and spin populations come from the DFT code's own form of intrinsic atomic orbitals, and bond orders are Wiberg–Mayer indices in similar orbitals.", "spin_orbit_coupling": "Its shift is that of self-consistent two-component PBE0, in a triple-zeta basis with spin–orbit core potentials on heavy atoms. A light degenerate radical has its first-order lowering instead, and a free F, Cl or Br atom has its hydride's shift plus that lowering (an atom's from the DFT code's built-in PBE atom)."}, "check_against_measurements": "This reaction counts as unchecked, as the check had too few cases like it. On 30 measured exchange enthalpies (nearly all the mean, per ligand, of replacing all of a centre's halides, methyls or hydrides with HF or water), ωB97M-V is off by a mean of 5 kJ/mol (11%), and passes the marks that were set beforehand.", "check_of_the_search": "Of 139 random reactions that were searched again, with 2.5 times the effort and other random starts, 0 of 263 species and 2 of 32 saddles came out over 4 kJ/mol lower. The largest fall in a barrier was 41 kJ/mol (13%). The reaction enthalpies moved by a mean of 0.1 kJ/mol (0.04%). That leaves out 1 whose repeat hadn't ended.", "products_less_reactants": {"enthalpy_at_298_K_kJ_per_mol": {"ωB97M-V": 61.2, "PBE0-D3(BJ)": 40.6, "r²SCAN-D4": 65.7, "ωB97M(2)": 70.0, "CCSD(T)": 59.5}, "agreement": "The 5 values agree on its sign. They span 29 kJ/mol, or 48% of ωB97M-V's.", "its_parts_kJ_per_mol": {"ωB97M-V electronic energy": 49.5, "spin–orbit shift": 0.1, "PBE0-D3(BJ) zero-point energy": 18.5, "heating to 298 K": -6.9}, "PBE0-D3(BJ)_entropy_at_298_K_J_per_mol_K": 92, "ωB97M-V_Gibbs_energy_at_1_bar_kJ_per_mol": {"298 K": 34, "500 K": 13, "700 K": -6}, "D3(BJ)_dispersion's_part_of_PBE0's_value_kJ_per_mol": 17.1}, "barrier": {"path": "One step, in the reactant's spin, in which one molecule of the co-reactant binds to the centre, and passes a hydrogen to the leaving ligand's donor atom. No other mechanism was searched, and one may be faster. Oxidative addition followed by reductive elimination, a common path on a centre with d electrons to spare, wasn't searched.", "no_result": "The learned potential OrbMol-v2 found a saddle point, but neither PBE0-D3(BJ) nor ωB97M-V gave one from it that joins these reactants and products. That doesn't show that there is none."}, "species": [{"species": "Ru(acac)2(CO)2", "name": "bis(acetylacetonato)dicarbonylruthenium", "formula": "C12H14O6Ru", "spin": "singlet", "spins_tried": ["singlet", "triplet", "quintet"], "starts_relaxed": {"by the learned potential": 46, "by DFT, until clearly higher": 5}, "in_PBE0-D3(BJ)": {"bonds_to_the_centre": [{"ligand": "acac", "count": 2, "binds": "by 2 of its 2 possible donor atoms", "distances_Å": {"Ru–O": [2.045, 2.058]}, "sum_of_those_bonds'_orders": 0.73, "ligand's_intrinsic_charge_e": -0.46}, {"ligand": "CO", "count": 2, "distances_Å": {"Ru–C": 1.863}, "bond_order": 1.06, "relaxed_force_constant_N_per_m": 314, "ligand's_intrinsic_charge_e": 0.0}], "angles_degrees": {"C–Ru–C": [90], "C–Ru–O": [91, 93, 176], "O–Ru–O": [84, 91, 174]}, "centre's_charge_e": {"intrinsic": 0.92, "Bader": 1.4}, "dipole_moment_D": 3.62, "highest_filled_level_eV": -6.32, "orbital_gap_eV": 5.09, "zero_point_energy_kJ_per_mol": 644.0, "entropy_at_298_K_J_per_mol_K": 625, "strongest_harmonic_infrared_bands_[cm⁻¹,km/mol]": [[1575, 663], [1644, 716], [1660, 353], [2091, 868], [2153, 812]], "atoms_Å": "Ru 0.000 0.000 0.000; C 3.088 -3.018 -0.146; C 2.350 -1.781 0.269; O 1.302 -1.544 -0.397; C 2.852 -1.009 1.319; C 2.307 0.179 1.815; C 2.997 0.870 2.953; O 1.265 0.771 1.410; H 3.410 -2.909 -1.183; H 2.404 -3.868 -0.110; H 3.953 -3.218 0.481; H 3.757 -1.360 1.792; H 2.311 0.928 3.800; H 3.906 0.357 3.260; H 3.237 1.894 2.662; C -2.576 -2.622 -2.225; C -1.863 -2.018 -1.052; O -1.218 -0.965 -1.329; C -1.968 -2.643 0.194; C -1.372 -2.227 1.387; C -1.613 -3.017 2.638; O -0.623 -1.220 1.536; H -3.169 -3.491 -1.947; H -3.221 -1.870 -2.683; H -1.837 -2.913 -2.974; H -2.574 -3.535 0.237; H -0.651 -3.319 3.058; H -2.098 -2.376 3.376; H -2.228 -3.898 2.464; C 0.692 1.077 -1.353; O 1.113 1.734 -2.183; C -1.277 1.304 0.374; O -2.056 2.101 0.607"}}, {"species": "H2", "name": "hydrogen", "formula": "H2", "smiles": "[H][H]", "spin": "singlet"}, {"species": "RuH(acac)(CO)2", "name": "(acetylacetonato)dicarbonylhydridoruthenium", "formula": "C7H8O4Ru", "spin": "singlet", "spins_tried": ["singlet", "triplet", "quintet"], "starts_relaxed": {"by the learned potential": 38, "by DFT, until clearly higher": 6}, "in_PBE0-D3(BJ)": {"bonds_to_the_centre": [{"ligand": "H", "count": 1, "distances_Å": {"Ru–H": 1.538}, "bond_order": 0.87, "relaxed_force_constant_N_per_m": 299, "ligand's_intrinsic_charge_e": 0.0}, {"ligand": "acac", "count": 1, "binds": "by 2 of its 2 possible donor atoms", "distances_Å": {"Ru–O": [2.048, 2.049]}, "sum_of_those_bonds'_orders": 0.65, "ligand's_intrinsic_charge_e": -0.51}, {"ligand": "CO", "count": 2, "distances_Å": {"Ru–C": 1.85}, "bond_order": 1.11, "relaxed_force_constant_N_per_m": 351, "ligand's_intrinsic_charge_e": -0.04}], "angles_degrees": {"C–Ru–C": [89], "C–Ru–H": [84], "C–Ru–O": [92, 177], "H–Ru–O": [98], "O–Ru–O": [87]}, "centre's_charge_e": {"intrinsic": 0.59, "Bader": 0.98}, "dipole_moment_D": 4.12, "highest_filled_level_eV": -6.89, "orbital_gap_eV": 5.05, "zero_point_energy_kJ_per_mol": 365.9, "entropy_at_298_K_J_per_mol_K": 481, "strongest_harmonic_infrared_bands_[cm⁻¹,km/mol]": [[1441, 133], [1584, 396], [1641, 547], [2078, 988], [2145, 828]], "atoms_Å": "Ru 0.000 0.000 0.000; H 0.646 -1.264 0.594; C -3.686 -1.834 -1.374; C -2.763 -1.093 -0.457; O -1.600 -0.887 -0.922; C -3.218 -0.683 0.796; C -2.473 0.064 1.708; C -3.100 0.499 2.996; O -1.270 0.436 1.547; H -4.673 -1.981 -0.940; H -3.780 -1.283 -2.311; H -3.246 -2.804 -1.616; H -4.233 -0.935 1.066; H -4.132 0.167 3.088; H -2.515 0.104 3.829; H -3.061 1.587 3.065; C 1.105 -0.337 -1.444; O 1.795 -0.565 -2.325; C 1.406 0.880 0.820; O 2.279 1.404 1.337"}}, {"species": "Hacac", "name": "acetylacetone (enol)", "formula": "C5H8O2", "smiles": "CC(=O)/C=C(/C)O", "spin": "singlet"}], "run_times": ["search over shapes, conformers and spins, with the learned potential OrbMol-v2, 4 runs (2 to 33 atoms): 10 to 812 s each on 4 vCPUs (AMD EPYC).", "PBE0-D3(BJ) relaxations and vibrations, in the DFT code (33 atoms): 952 s on 16 vCPUs (AMD EPYC).", "single points in four functionals, with PBE0's charges and bond orders, in the DFT code (33 atoms): 260 s on 16 vCPUs (AMD EPYC).", "PBE0-D3(BJ) relaxations and vibrations, in the DFT code, 2 runs (2 to 15 atoms): 3 to 47 s each on 4 vCPUs (AMD EPYC).", "single points in four functionals, with PBE0's charges and bond orders, in the DFT code, 2 runs (2 to 15 atoms): 10 to 66 s each on 4 vCPUs (AMD EPYC).", "PBE0-D3(BJ) relaxations and vibrations, in the DFT code (20 atoms): 1,043 s on 8 vCPUs (AMD EPYC).", "single points in four functionals, with PBE0's charges and bond orders, in the DFT code (20 atoms): 219 s on 8 vCPUs (AMD EPYC).", "PBE0 single points without and with spin–orbit coupling, in the DFT code (33 atoms): 21 s on 16 vCPUs (AMD EPYC).", "CCSD(T) in a triple-zeta basis, and MP2 in a quadruple-zeta one, in the DFT code, 2 runs (20 to 33 atoms): 34 to 200 s each on one H200.", "PBE0 single points without and with spin–orbit coupling, in the DFT code, 2 runs (2 to 15 atoms): 3 to 7 s each on 4 vCPUs (AMD EPYC).", "CCSD(T) in a triple-zeta basis, and MP2 in a quadruple-zeta one, in the DFT code (2 atoms): 3 s on 4 vCPUs (AMD EPYC).", "PBE0 single points without and with spin–orbit coupling, in the DFT code (20 atoms): 17 s on 8 vCPUs (AMD EPYC).", "CCSD(T) in a triple-zeta basis, and MP2 in a quadruple-zeta one, in the DFT code (15 atoms): 54 s on 16 vCPUs (AMD EPYC).", "search for the saddle point, with the learned potential OrbMol-v2 (35 atoms): 1,579 s on 4 vCPUs (AMD EPYC).", "PBE0-D3(BJ) saddle search and vibrations, in the DFT code (35 atoms): 4,443 s on 16 vCPUs (AMD EPYC).", "ωB97M-V saddle search, relaxations and vibrations, in the DFT code (35 atoms): 369 s on 32 vCPUs (AMD EPYC)."]}